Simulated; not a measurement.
{"series": "the reactions of one O vacancy (at O57, a vacancy of O) in a stack of amorphous Y₂O₃ on amorphous SiO₂, by the reagent", "what_changes": "the reagent", "about": "These values are gathered from the members' own records, and the series may have further members that aren't given here. A pair of members is compared in the methods that have both. The methods disagree on it if two put it in opposite orders, each by more than any stated margin, and it's otherwise too close to tell if one is within that margin. Signs are counted likewise. A percentage is null where the mean size is within the margin. Agreement between methods doesn't show that they're right.", "quantities": [{"quantity": "the barrier from the start, in eV", "methods_and_checks": [{"for": ["H that leaves"], "about": "Plane-wave PAW DFT, with waves that fade out about a cutoff of 510 eV and end at 561, the one k-point (¼, ¼, ¼) and 0.01 eV of Gaussian smearing. A learned potential proposed each route, and r²SCAN and HSE06 each relaxed its ends and its elastic band, unless a member's note says otherwise. The other hybrids are single points on HSE06's path, and the other functionals on r²SCAN's. Each member has its own lowest route, so the partner atoms can differ, as well as what the series changes. A route has a start and an end. Each is this route's own local minimum, with the reactants or the products side by side, and their lowest form can lie well under it. Against 10 measured activation energies of H₂'s reaction with dangling bonds and of the H's loss, with zero-point terms, HSE06 was 0.35 eV off on average (16% of their size). That missed our marks, but beat predicting no change between like cases. The others' mean misses were: HISS 0.36 eV (17%), r²SCAN 0.39 eV (18%). At the Si and Ge of a channel, its barriers counted from H₂ in the gas were on average 0.33 eV too low (21%), and its energies to free an H atom 0.48 eV too high (18%). Some of the measured barriers count from H₂ dissolved in the oxide, which could move that first error by 0.1 eV (6%) either way. Those are all in Si, SiGe, SiC or SiO₂, and no other material's, passivant's or step's energy was checked."}, {"for": ["H₂"], "about": "Plane-wave PAW DFT, with waves that fade out about a cutoff of 510 eV and end at 561, the one k-point (¼, ¼, ¼) and 0.01 eV of Gaussian smearing. A learned potential proposed each route, and r²SCAN and HSE06 each relaxed its ends and its elastic band, unless a member's note says otherwise. The other hybrids are single points on HSE06's path, and the other functionals on r²SCAN's. Each member has its own lowest route, so the partner atoms can differ, as well as what the series changes. A route has a start and an end. Each is this route's own local minimum, with the reactants or the products side by side, and their lowest form can lie well under it. A site alone was relaxed once from the clean stack's structure, with no search for lower forms. Against 10 measured activation energies of H₂'s reaction with dangling bonds and of the H's loss, with zero-point terms, HSE06 was 0.35 eV off on average (16% of their size). That missed our marks, but beat predicting no change between like cases. The others' mean misses were: HISS 0.36 eV (17%), r²SCAN 0.39 eV (18%). At the Si and Ge of a channel, its barriers counted from H₂ in the gas were on average 0.33 eV too low (21%), and its energies to free an H atom 0.48 eV too high (18%). Some of the measured barriers count from H₂ dissolved in the oxide, which could move that first error by 0.1 eV (6%) either way. Those are all in Si, SiGe, SiC or SiO₂, and no other material's, passivant's or step's energy was checked."}], "members": [{"member": "H that leaves", "note": "The step is H in the O vacancy → the vacancy + H on a nearby anion, in a cell of charge +1. In r²SCAN another route's end, with the products placed otherwise, lies 0.65 eV under this one's, so the barrier from there is that much higher.", "HSE06": 2.73, "HISS": 2.96, "r²SCAN": 2.85}, {"member": "H₂", "note": "The step is the O vacancy + H₂ → 2 H on its cations. In HSE06 and r²SCAN the start's H₂ is stretched, so it is bound to the site and not free. In r²SCAN the start lies under 0.03 eV below the top, and so is hardly a minimum. The two paths differ in whether Y36–O72 changes, so some of the functionals' spread may come from that.", "HSE06": 0.06, "HISS": 0.1, "r²SCAN": 0.03, "r²SCAN+rVV10": 0.03, "RPBE": 0.03}], "agreement": {"margin": 0.05, "all methods": {"on_each_member's_sign": {"agree": 1, "disagree": 0, "too_close_to_tell": 1}, "on_each_pair's_order": {"agree": 1, "disagree": 0}}, "HISS against HSE06": {"on_each_member's_sign": {"agree": 2, "disagree": 0}, "on_each_pair's_order": {"agree": 1, "disagree": 0}, "mean_difference": 0.135, "mean_absolute_difference_as_percent_of_the_mean_size": 9.7, "mean_absolute_difference_in_changes_between_members_as_percent_of_their_mean_size": 7.1}, "r²SCAN against HSE06": {"on_each_member's_sign": {"agree": 1, "disagree": 0, "too_close_to_tell": 1}, "on_each_pair's_order": {"agree": 1, "disagree": 0}, "mean_difference": 0.045, "mean_absolute_difference_as_percent_of_the_mean_size": 5.4, "mean_absolute_difference_in_changes_between_members_as_percent_of_their_mean_size": 5.6}}}, {"quantity": "the reverse barrier, in eV", "methods_and_checks": [{"for": ["H that leaves"], "about": "Plane-wave PAW DFT, with waves that fade out about a cutoff of 510 eV and end at 561, the one k-point (¼, ¼, ¼) and 0.01 eV of Gaussian smearing. A learned potential proposed each route, and r²SCAN and HSE06 each relaxed its ends and its elastic band, unless a member's note says otherwise. The other hybrids are single points on HSE06's path, and the other functionals on r²SCAN's. Each member has its own lowest route, so the partner atoms can differ, as well as what the series changes. A route has a start and an end. Each is this route's own local minimum, with the reactants or the products side by side, and their lowest form can lie well under it. Against 10 measured activation energies of H₂'s reaction with dangling bonds and of the H's loss, with zero-point terms, HSE06 was 0.35 eV off on average (16% of their size). That missed our marks, but beat predicting no change between like cases. The others' mean misses were: HISS 0.36 eV (17%), r²SCAN 0.39 eV (18%). At the Si and Ge of a channel, its barriers counted from H₂ in the gas were on average 0.33 eV too low (21%), and its energies to free an H atom 0.48 eV too high (18%). Some of the measured barriers count from H₂ dissolved in the oxide, which could move that first error by 0.1 eV (6%) either way. Those are all in Si, SiGe, SiC or SiO₂, and no other material's, passivant's or step's energy was checked."}, {"for": ["H₂"], "about": "Plane-wave PAW DFT, with waves that fade out about a cutoff of 510 eV and end at 561, the one k-point (¼, ¼, ¼) and 0.01 eV of Gaussian smearing. A learned potential proposed each route, and r²SCAN and HSE06 each relaxed its ends and its elastic band, unless a member's note says otherwise. The other hybrids are single points on HSE06's path, and the other functionals on r²SCAN's. Each member has its own lowest route, so the partner atoms can differ, as well as what the series changes. A route has a start and an end. Each is this route's own local minimum, with the reactants or the products side by side, and their lowest form can lie well under it. A site alone was relaxed once from the clean stack's structure, with no search for lower forms. Against 10 measured activation energies of H₂'s reaction with dangling bonds and of the H's loss, with zero-point terms, HSE06 was 0.35 eV off on average (16% of their size). That missed our marks, but beat predicting no change between like cases. The others' mean misses were: HISS 0.36 eV (17%), r²SCAN 0.39 eV (18%). At the Si and Ge of a channel, its barriers counted from H₂ in the gas were on average 0.33 eV too low (21%), and its energies to free an H atom 0.48 eV too high (18%). Some of the measured barriers count from H₂ dissolved in the oxide, which could move that first error by 0.1 eV (6%) either way. Those are all in Si, SiGe, SiC or SiO₂, and no other material's, passivant's or step's energy was checked."}], "members": [{"member": "H that leaves", "note": "The step is H in the O vacancy → the vacancy + H on a nearby anion, in a cell of charge +1. In r²SCAN another route's end, with the products placed otherwise, lies 0.65 eV under this one's, so the barrier from there is that much higher.", "HSE06": 0.8, "HISS": 0.9, "r²SCAN": 0.82}, {"member": "H₂", "note": "The step is the O vacancy + H₂ → 2 H on its cations. In HSE06 and r²SCAN the start's H₂ is stretched, so it is bound to the site and not free. In r²SCAN the start lies under 0.03 eV below the top, and so is hardly a minimum. The two paths differ in whether Y36–O72 changes, so some of the functionals' spread may come from that.", "HSE06": 1.34, "HISS": 1.5, "r²SCAN": 1.26, "r²SCAN+rVV10": 1.22, "RPBE": 1.22}], "agreement": {"margin": 0.05, "all methods": {"on_each_member's_sign": {"agree": 2, "disagree": 0}, "on_each_pair's_order": {"agree": 1, "disagree": 0}}, "HISS against HSE06": {"on_each_member's_sign": {"agree": 2, "disagree": 0}, "on_each_pair's_order": {"agree": 1, "disagree": 0}, "mean_difference": 0.13, "mean_absolute_difference_as_percent_of_the_mean_size": 12.1, "mean_absolute_difference_in_changes_between_members_as_percent_of_their_mean_size": 11.1}, "r²SCAN against HSE06": {"on_each_member's_sign": {"agree": 2, "disagree": 0}, "on_each_pair's_order": {"agree": 1, "disagree": 0}, "mean_difference": -0.03, "mean_absolute_difference_as_percent_of_the_mean_size": 4.7, "mean_absolute_difference_in_changes_between_members_as_percent_of_their_mean_size": 18.5}}}, {"quantity": "the reaction energy, in eV", "methods_and_checks": [{"for": ["H that leaves"], "about": "Plane-wave PAW DFT, with waves that fade out about a cutoff of 510 eV and end at 561, the one k-point (¼, ¼, ¼) and 0.01 eV of Gaussian smearing. A learned potential proposed each route, and r²SCAN and HSE06 each relaxed its ends and its elastic band, unless a member's note says otherwise. The other hybrids are single points on HSE06's path, and the other functionals on r²SCAN's. Each member has its own lowest route, so the partner atoms can differ, as well as what the series changes. A route has a start and an end. Each is this route's own local minimum, with the reactants or the products side by side, and their lowest form can lie well under it. Against 10 measured activation energies of H₂'s reaction with dangling bonds and of the H's loss, with zero-point terms, HSE06 was 0.35 eV off on average (16% of their size). That missed our marks, but beat predicting no change between like cases. The others' mean misses were: HISS 0.36 eV (17%), r²SCAN 0.39 eV (18%). At the Si and Ge of a channel, its barriers counted from H₂ in the gas were on average 0.33 eV too low (21%), and its energies to free an H atom 0.48 eV too high (18%). Some of the measured barriers count from H₂ dissolved in the oxide, which could move that first error by 0.1 eV (6%) either way. Those are all in Si, SiGe, SiC or SiO₂, and no other material's, passivant's or step's energy was checked."}, {"for": ["H₂"], "about": "Plane-wave PAW DFT, with waves that fade out about a cutoff of 510 eV and end at 561, the one k-point (¼, ¼, ¼) and 0.01 eV of Gaussian smearing. A learned potential proposed each route, and r²SCAN and HSE06 each relaxed its ends and its elastic band, unless a member's note says otherwise. The other hybrids are single points on HSE06's path, and the other functionals on r²SCAN's. Each member has its own lowest route, so the partner atoms can differ, as well as what the series changes. A route has a start and an end. Each is this route's own local minimum, with the reactants or the products side by side, and their lowest form can lie well under it. A site alone was relaxed once from the clean stack's structure, with no search for lower forms. Against 10 measured activation energies of H₂'s reaction with dangling bonds and of the H's loss, with zero-point terms, HSE06 was 0.35 eV off on average (16% of their size). That missed our marks, but beat predicting no change between like cases. The others' mean misses were: HISS 0.36 eV (17%), r²SCAN 0.39 eV (18%). At the Si and Ge of a channel, its barriers counted from H₂ in the gas were on average 0.33 eV too low (21%), and its energies to free an H atom 0.48 eV too high (18%). Some of the measured barriers count from H₂ dissolved in the oxide, which could move that first error by 0.1 eV (6%) either way. Those are all in Si, SiGe, SiC or SiO₂, and no other material's, passivant's or step's energy was checked."}], "members": [{"member": "H that leaves", "note": "The step is H in the O vacancy → the vacancy + H on a nearby anion, in a cell of charge +1. In r²SCAN another route's end, with the products placed otherwise, lies 0.65 eV under this one's, so the barrier from there is that much higher.", "HSE06": 1.93, "HISS": 2.05, "r²SCAN": 2.03}, {"member": "H₂", "note": "The step is the O vacancy + H₂ → 2 H on its cations. In HSE06 and r²SCAN the start's H₂ is stretched, so it is bound to the site and not free. In r²SCAN the start lies under 0.03 eV below the top, and so is hardly a minimum. The two paths differ in whether Y36–O72 changes, so some of the functionals' spread may come from that.", "HSE06": -1.28, "HISS": -1.4, "r²SCAN": -1.23, "r²SCAN+rVV10": -1.19, "RPBE": -1.19}], "agreement": {"margin": 0.05, "all methods": {"on_each_member's_sign": {"agree": 2, "disagree": 0}, "on_each_pair's_order": {"agree": 1, "disagree": 0}}, "HISS against HSE06": {"on_each_member's_sign": {"agree": 2, "disagree": 0}, "on_each_pair's_order": {"agree": 1, "disagree": 0}, "mean_difference": 0.0, "mean_absolute_difference_as_percent_of_the_mean_size": 7.5, "mean_absolute_difference_in_changes_between_members_as_percent_of_their_mean_size": 7.5}, "r²SCAN against HSE06": {"on_each_member's_sign": {"agree": 2, "disagree": 0}, "on_each_pair's_order": {"agree": 1, "disagree": 0}, "mean_difference": 0.075, "mean_absolute_difference_as_percent_of_the_mean_size": 4.7, "mean_absolute_difference_in_changes_between_members_as_percent_of_their_mean_size": 1.6}}}]}